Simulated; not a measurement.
{"material": "amorphous ZrO₂", "defect": "P in place of Zr", "method": "These results are calculated by density functional theory, in the hybrid HSE06 unless a key names another functional. The film is modelled by 6 periodic cells, with no surface, which were chosen from 12 for a low energy and a wide gap. First the learned potential PET-MAD-S 1.6 quenched them from the melt at about 70 K/ps, with springs to keep hot anions from pairing. r²SCAN then aged each by keeping whichever of over 100 local disturbances lowered it, and r²SCAN+rVV10 relaxed it to zero stress. Plain r²SCAN then relaxed its atoms once more. Each site is a random Zr atom of a cell. The film only relaxes about the defect, and isn't melted or annealed with it, so an impurity that was there during growth may be bonded otherwise. Our plane-wave PAW DFT code relaxed each charge at fixed volume and spin, first in r²SCAN (500 eV) from distorted starts and from the neighbouring charges' structures, and then in HSE06 (450 eV) from the best of those, at Γ. Spin–orbit coupling and zero-point motion are left out. Charged cells have Kumagai and Oba's correction, and vertical levels that of Gake et al., both in our own code, with the film's dielectric constants from perturbation theory in r²SCAN, at Γ in one to three of its cells.", "known_error": "In our tests, mostly on vacancies, H and main-group guests in oxides and nitrides, a site's thermodynamic level in HSE06 moved by 0.05 eV in VASP at the same structures (root mean square), by 0.2 in a cell four times as large, and by 0.2 with 60% more starts, which moved a mean of six sites by 0.1. Most hardly moved, and a few by 1 eV or more. Those starts moved HSE06's vertical levels by 0.4 eV, and formation energies in both HSE06 and r²SCAN by 0.2, apart from two sites in Si₃N₄. Where we compared them, HSE06's gaps of such cells lay from about 1.5 eV under measured ones (SiO₂ and AlN) to about 1 over (Nb₂O₅), so whether a level near an edge is in a real film's gap isn't settled.", "check_against_measurements": "In HSE06, eleven vertical levels in amorphous oxides were 0.9 eV from measured absorption, photoemission and detrapping energies (root mean square), which misses our bar of 0.6, though an absorption also has the attraction that these leave out. The error in a change was 1.2 eV, against 2.1 for predicting none. HSE06's thermodynamic levels in two silicate glasses failed against redox potentials in melts: under 80% of pairs were in order, and changes were worse than predicting none. A melt compensates each charge and these cells don't, and the errors follow the defect's charge, by about 1 eV for each unit.", "definitions": "A level is the Fermi level at which two relaxed charges are equal in energy, whatever barrier lies between them. A vertical level keeps the atoms of its first charge, and has no attraction between electron and hole. Each method's edges are its own highest filled and lowest empty levels of the same cell with nothing added. They can be tail states, and they and the film's own traps can lie on the miscoordinated atoms that a fast quench leaves. U is the level at which a charge gains an electron less that at which it loses one. It is given only at sites where every carrier is on or beside the defect, and the spin on the P changes in both steps with no bond between anions made or broken, so its mean needn't be the difference of the mean levels. A carrier counts as spread if under about half of it lies in a sphere of 15 atoms' volume. So small a cell can't hold a shallow, hydrogen-like state. A state with no unpaired electron is spin-restricted. Each method has its own state of each charge, which is the lowest that it found, except that one with a spread carrier has to be 0.7 eV lower to count, and one with a carrier trapped elsewhere 0.5 eV. Charges that weren't tried can be lower, as the film itself can trap further carriers. A bond is any contact within 0.45 Å of the covalent radii's sum that no third atom bridges at over 80°. Formation energies have the Fermi level at the method's own valence edge, and exchange atoms with black P and ω-Zr. They leave out what the glass itself gained, where undoing the defect shows a gain. If the P held all the change, its formal valence would be the charge plus 4.", "charges_tried": ["+1", "0", "−1"], "sites": 6, "levels": [{"charges": "+1/0", "above_valence_edge_in_hse06_ev": {"mean": 4.58, "standard_deviation": 0.26, "sites": 6}, "below_conduction_edge_in_hse06_ev": {"mean": 0.63, "standard_deviation": 0.28, "sites": 6}, "above_valence_edge_by_site_in_hse06_ev": [4.24, 4.94, 4.37, 4.68, 4.75, 4.48], "above_valence_edge_where_all_carriers_are_on_or_beside_the_defect_in_hse06_ev": {"mean": 4.65, "standard_deviation": 0.3, "sites": 4}, "above_valence_edge_in_r2scan_ev": {"mean": 3.68, "standard_deviation": 0.24, "sites": 6}, "notes_on_hse06": ["At 2 of the 6 sites a carrier lies mainly on the film's atoms beyond the defect's first neighbours at charge 0, in a trap that the film has anyway or that the defect made."]}, {"charges": "0/−1", "above_valence_edge_in_hse06_ev": {"mean": 3.03, "standard_deviation": 0.22, "sites": 6}, "below_conduction_edge_in_hse06_ev": {"mean": 2.17, "standard_deviation": 0.25, "sites": 6}, "above_valence_edge_by_site_in_hse06_ev": [3.04, 3.09, 3.28, 2.95, 2.66, 3.19], "above_valence_edge_where_all_carriers_are_on_or_beside_the_defect_in_hse06_ev": {"mean": 2.93, "standard_deviation": 0.19, "sites": 4}, "above_valence_edge_in_r2scan_ev": {"mean": 2.29, "standard_deviation": 0.21, "sites": 6}, "notes_on_hse06": ["At 2 of the 6 sites a carrier lies mainly on the film's atoms beyond the defect's first neighbours at charge 0, in a trap that the film has anyway or that the defect made."]}, {"charges": "+1/−1", "above_valence_edge_in_hse06_ev": {"mean": 3.81, "standard_deviation": 0.13, "sites": 6}, "below_conduction_edge_in_hse06_ev": {"mean": 1.4, "standard_deviation": 0.17, "sites": 6}, "above_valence_edge_by_site_in_hse06_ev": [3.64, 4.02, 3.82, 3.81, 3.7, 3.84], "above_valence_edge_in_r2scan_ev": {"mean": 2.98, "standard_deviation": 0.14, "sites": 6}}], "vertical_levels": [{"from_charge": "0", "to_charge": "+1", "above_valence_edge_in_hse06_ev": {"mean": 1.03, "standard_deviation": 0.55, "sites": 4}, "below_conduction_edge_in_hse06_ev": {"mean": 4.18, "standard_deviation": 0.54, "sites": 4}, "above_valence_edge_by_site_in_hse06_ev": [1.62, 1.22, null, 0.96, 0.32, null], "notes_on_hse06": ["At 2 of the 6 sites there is no value, as a carrier lay away from the defect, the orbital nearest the gap wasn't the defect's, the changed state wasn't found on it, or a calculation failed. The mean leaves such sites out."]}, {"from_charge": "0", "to_charge": "−1", "above_valence_edge_in_hse06_ev": {"mean": 4.62, "standard_deviation": 0.32, "sites": 4}, "below_conduction_edge_in_hse06_ev": {"mean": 0.6, "standard_deviation": 0.3, "sites": 4}, "above_valence_edge_by_site_in_hse06_ev": [4.91, 4.83, null, 4.5, 4.23, null], "notes_on_hse06": ["At 2 of the 6 sites there is no value, as a carrier lay away from the defect, the orbital nearest the gap wasn't the defect's, the changed state wasn't found on it, or a calculation failed. The mean leaves such sites out."]}, {"from_charge": "−1", "to_charge": "0", "above_valence_edge_in_hse06_ev": {"mean": 1.18, "standard_deviation": 0.28, "sites": 6}, "below_conduction_edge_in_hse06_ev": {"mean": 4.03, "standard_deviation": 0.35, "sites": 6}, "above_valence_edge_by_site_in_hse06_ev": [1.15, 1.34, 1.27, 1.44, 1.23, 0.64]}], "u_by_charge_in_hse06_ev": {"0": {"mean": -1.72, "standard_deviation": 0.38, "sites": 4}}, "states_in_hse06": [{"charge": "+1", "sites_where_it_is_the_lowest_of_the_charges_tried_somewhere_in_the_gap": 6, "sites_by_unpaired_electrons": {"0": 6}, "bonds_of_the_added_P": {"O": {"mean_number": 4.0, "mean_length_angstrom": 1.55}}, "formation_energy_in_r2scan_ev": {"mean": 2.65, "standard_deviation": 0.81, "sites": 6}}, {"charge": "0", "sites_by_where_its_carriers_lie": {"on or beside the defect": 4, "some trapped elsewhere in the film": 2}, "sites_where_it_is_the_lowest_of_the_charges_tried_somewhere_in_the_gap": 0, "sites_by_unpaired_electrons": {"1": 6}, "sites_by_element_with_most_spin": {"P": 4, "Zr": 2}, "the_guests_spin_and_bonds_are_of": "the 4 of these sites with no carrier elsewhere", "spin_on_the_added_P_where_the_state_has_unpaired_electrons": {"mean": 0.54, "standard_deviation": 0.03, "sites": 4}, "bonds_of_the_added_P": {"O": {"mean_number": 3.2, "mean_length_angstrom": 1.59}}, "formation_energy_in_r2scan_ev": {"mean": 6.33, "standard_deviation": 0.7, "sites": 6}}, {"charge": "−1", "sites_by_where_its_carriers_lie": {"on or beside the defect": 6}, "sites_where_it_is_the_lowest_of_the_charges_tried_somewhere_in_the_gap": 6, "sites_by_unpaired_electrons": {"0": 6}, "bonds_of_the_added_P": {"O": {"mean_number": 3.0, "mean_length_angstrom": 1.64}}, "formation_energy_in_r2scan_ev": {"mean": 8.62, "standard_deviation": 0.78, "sites": 6}}], "film": {"cells": 6, "atoms_in_a_cell": {"O": 72, "Zr": 36}, "atoms_of_all_its_cells_by_number_of_bonds_in_r2scan": {"O": {"2": 12, "3": 262, "4": 156, "5": 2}, "Zr": {"5": 6, "6": 79, "7": 109, "8": 21, "9": 1}}, "density_in_r2scan_rvv10_g_per_cm3": 5.51, "static_dielectric_constant_in_r2scan": 21.55, "electronic_dielectric_constant_in_r2scan": 4.72, "gap_in_hse06_ev": 5.21, "gap_in_r2scan_ev": 4.05, "cells_found_to_trap_one_hole_stably_with_nothing_added_in_hse06": "6 of 6", "level_of_that_hole_above_valence_edge_in_hse06_ev": {"mean": 0.97, "standard_deviation": 0.06, "sites": 6}, "cells_found_to_trap_one_electron_stably_with_nothing_added_in_hse06": "6 of 6", "level_of_that_electron_above_valence_edge_in_hse06_ev": {"mean": 4.61, "standard_deviation": 0.12, "sites": 6}}, "run_times": ["a batch of r²SCAN relaxations in our DFT code, 99 runs (108 atoms): 10 to 504 s each on 16 vCPUs (AMD EPYC).", "a batch of HSE06 relaxations in our DFT code, 30 runs (108 atoms): 42 to 604 s each on 16 vCPUs (AMD EPYC).", "a batch of HSE06 single points in our DFT code, 6 runs (108 atoms): 80 to 177 s each on 16 vCPUs (AMD EPYC)."]}